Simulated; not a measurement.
{"material": "amorphous Ga₅₂Ge₂₈W₂₀ oxide", "nominal_atomic_percent": {"Ga": 17.69, "Ge": 9.52, "O": 65.99, "W": 6.8}, "how_its_cells_were_made": "The learned potential PET-MAD-S 1.6 cooled 6 melts of about 102 atoms (starting temperature 3200 to 3800 K) at 70 to 83 K/ps, with its pressure corrected to DFT's, to 45% of their starting temperature, and then to 300 K in a few ps. VASP, in r²SCAN+rVV10 without spin, then relaxed each glass's atoms and volume at 0 K. Springs kept the hot anions from pairing. So fast a quench leaves more disorder than a real glass has, and the composition may really crystallise or unmix.", "cell": "Number 5 of 6. One cell's values scatter about the glass's.", "atoms_in_the_cell": {"Ga": 18, "Ge": 9, "O": 66, "W": 7}, "structure": {"method": "A learned potential's quench, last relaxed in r²SCAN+rVV10 by our DFT code.", "cubic_cell_side_angstrom": 11.058, "positions_angstrom": {"Ga": [[4.18, 1.94, 1.86], [3.97, 3.07, 8.07], [0.66, 2.08, 1.54], [10.0, 8.23, 7.01], [10.71, 9.91, 1.82], [8.34, 5.54, 9.94], [10.47, 4.48, 7.23], [2.74, 7.01, 2.72], [0.0, 6.5, 9.39], [9.96, 7.22, 1.34], [7.2, 0.58, 9.17], [0.62, 8.56, 4.13], [6.78, 7.35, 7.51], [8.87, 8.68, 10.13], [0.01, 0.91, 4.51], [1.37, 5.16, 0.84], [4.9, 9.99, 7.07], [8.62, 7.6, 4.64]], "Ge": [[2.44, 2.71, 10.37], [3.52, 6.91, 10.47], [5.57, 5.19, 9.74], [10.73, 1.93, 9.04], [5.75, 9.03, 9.55], [6.84, 2.81, 0.43], [9.01, 0.79, 0.39], [7.84, 9.52, 2.82], [2.42, 5.79, 8.0]], "O": [[5.12, 8.29, 8.03], [2.57, 6.67, 0.92], [6.45, 3.43, 4.59], [5.1, 6.25, 0.03], [10.39, 7.81, 5.19], [7.13, 4.42, 10.81], [0.55, 2.31, 3.44], [6.89, 5.87, 8.72], [4.3, 8.98, 5.51], [0.39, 0.28, 8.73], [9.8, 5.05, 9.0], [6.77, 0.92, 4.87], [8.56, 7.92, 2.67], [6.35, 9.26, 0.2], [3.17, 1.76, 9.15], [8.33, 7.42, 6.53], [2.51, 2.03, 1.04], [5.62, 10.67, 8.84], [5.48, 3.09, 1.48], [7.38, 8.5, 9.0], [0.29, 10.38, 3.58], [3.57, 8.71, 2.13], [5.7, 6.66, 6.04], [5.15, 3.58, 9.34], [7.77, 5.95, 4.26], [6.41, 1.51, 10.47], [0.59, 5.91, 7.61], [9.37, 0.96, 5.13], [0.82, 8.98, 6.98], [10.1, 7.98, 8.83], [2.24, 7.8, 4.3], [10.82, 2.71, 7.53], [9.41, 10.03, 6.93], [1.72, 5.24, 2.9], [1.24, 0.55, 5.92], [2.45, 4.06, 7.88], [4.41, 0.19, 1.22], [10.16, 8.92, 0.37], [11.05, 6.17, 0.17], [8.74, 4.31, 6.38], [8.81, 10.67, 1.96], [2.95, 6.47, 6.46], [3.06, 10.3, 7.81], [2.61, 4.38, 10.78], [8.41, 10.61, 10.25], [8.56, 6.97, 11.04], [4.12, 8.69, 10.58], [0.7, 2.5, 10.35], [10.78, 0.6, 0.94], [7.78, 1.1, 7.49], [9.23, 3.59, 3.65], [0.14, 4.53, 5.22], [0.33, 8.17, 2.35], [6.71, 9.91, 6.51], [8.2, 9.55, 4.53], [4.5, 0.5, 6.08], [4.08, 6.04, 8.89], [9.23, 1.84, 9.9], [1.96, 6.93, 9.4], [10.2, 5.85, 2.9], [4.31, 6.52, 3.68], [6.08, 9.56, 2.7], [0.15, 3.82, 1.51], [4.84, 3.01, 6.47], [8.25, 2.12, 1.27], [4.15, 1.87, 3.69]], "W": [[5.23, 1.81, 5.15], [8.14, 10.99, 6.12], [1.39, 10.59, 7.39], [4.15, 7.22, 5.34], [0.09, 4.46, 3.44], [4.86, 9.55, 1.3], [8.01, 4.27, 4.75]]}}, "density": {"method": "The volume that VASP's r²SCAN+rVV10 gave after the learned potential's quench.", "known_error": "It was 4% from the measured density (root mean square) in 45 oxide glasses and dense films.", "g_per_cm3": 5.22}, "thermal_conductivity": {"method": "Calculated by the harmonic theory of Allen and Feldman, in r²SCAN+rVV10 without spin, by our plane-wave PAW DFT code. That relaxed the cell's atoms again at its volume, to 0.003 eV/Å, and found its force constants by perturbation theory, at 500 eV and Γ. They were interpolated to 4×4×4 wavevectors, with the long-ranged forces of the Born charges. A mode's diffusivity sums its couplings to the others by the heat flux, and we gave that sum's delta function a Gaussian's standard deviation of 1.1 meV, which is four spacings of the lower half of the modes. The modes have Bose–Einstein statistics, and the structure is frozen at every temperature. Anharmonicity, the long free paths of sound waves, any electrons' heat and a film's interfaces are left out.", "known_error": "It usually reads low, and it failed its check on films. For about 55 bulk oxide glasses at room temperature, it gave a median 0.8 of the measured value, and 0.65 to 1.1 for eight in ten. About a quarter of those were measured as diffusivities, which we multiplied by our own heat capacities. For 19 oxide and nitride films the median was 0.8 too, but that range was 0.5 to 1.6, and it predicted the changes between one laboratory's films no better than assuming none. In–Zn and In–Ga–Zn oxides read 0.45 to 0.75, and no oxide of Hf or Zr could be checked. Other temperatures are nearly unchecked, and the cold values can be much lower still, as Si₃N₄'s was at 100 K.", "at_300_k_w_per_m_k": 0.613, "along_x_y_and_z_at_300_k_w_per_m_k": [0.606, 0.573, 0.662], "by_temperature_w_per_m_k": {"100 K": 0.352, "150 K": 0.459, "200 K": 0.529, "250 K": 0.578, "300 K": 0.613, "400 K": 0.66, "500 K": 0.687, "600 K": 0.703}}, "dielectric_response": {"method": "Perturbation theory in r²SCAN+rVV10 by our DFT code, on a shifted 2×2×2 mesh, with the ions' part from the harmonic modes at Γ. One soft mode can dominate that part in a cell.", "known_error": "These weren't themselves checked against measurements. In 356 oxide cells both constants were a median 2% above those of a method in VASP, whose static constant erred by about 25% against measured oxides. That one was 1.6 to 1.8 times too high for five of nine films with much La or Zr, and only 0.4 to 0.6 of the four highest measured constants, those of Nb₂O₅, SrTa₂O₆, LaLuO₃ and a bismuth borate.", "electronic_dielectric_constant": 3.38, "static_dielectric_constant": 9.41, "mean_born_charges_e": {"Ga": 3.17, "Ge": 3.53, "O": -1.88, "W": 5.02}}, "run_times": ["r²SCAN+rVV10 relaxation, perturbation theory with a field and Allen–Feldman sums in our DFT code (100 atoms): 575 s on 16 vCPUs (AMD EPYC)."]}